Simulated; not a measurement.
{"property": "core-level binding energies and their shifts (XPS)", "surface": "bare diamond(100), with symmetric dimers (2×1)", "species": "MeOH (methanol), after a reaction on the surface. It is split into CH3O (bonded to the surface's C) and H (bonded to the surface's C). Within the adsorbate 1 O–H bond opened.", "structure_from": "r²SCAN+rVV10 in our DFT code relaxed it, after a search with a learned potential. That search was for the whole adsorbate and met this product on the way, so other products may lie lower, and the barrier to it wasn't calculated. In that functional it lies at -3.51 eV from the clean slab and the free adsorbate.", "series": ["Core levels of the products of the adsorption of water and the alcohols, ROH, on bare diamond(100), with symmetric dimers (2×1), changing the group R", "Core levels of the products of the adsorption of MeOH on the bare (100) faces of group IV, changing the crystal"], "slab": "The slab was cut from the bulk crystal, with 8 atomic layers and a back of H-ended dimers. The lowest 3 layers and their H are held. Here its cell has 129 C, 20 H and O in all, on 1.01 nm², which makes 0.99 of the added species per nm².", "definition": "A binding energy is the energy that takes one electron out of that atom's core shell, with the other electrons relaxed and the nuclei held, as in the main line of an X-ray photoelectron spectrum (XPS). It counts from the clean face's vacuum level, with the substrate's own lines held where they are on the clean face, as spectra are aligned in practice. A measured spectrum counts from the sample's Fermi level, and so lies several eV lower, so it's the distances between the lines here, the substrate's included, that compare with one. A shift is this line less the other, so that a positive one is a higher binding energy. Its initial-state part is the change in the depth of the shell's Kohn–Sham level without a hole, and its final-state part is the rest, which is negative where the hole is better screened. Satellites, multiplets and vibrations are left out.", "method": "Plane-wave PAW DFT in VASP 6.6.1, in r²SCAN, HSE06 and PBEsol, all on that one structure, with a cutoff of 450 eV, real-space projectors, Gaussian smearing of 0.05 eV, a shifted 2×2 mesh, and the Coulomb kernel cut off across the vacuum. The PAW files are C, H and O. Each energy is the difference of two self-consistent total energies, with and without the hole (ΔSCF). The hole is spherical and has no spin, and the rest of the core is frozen. The runs have no spin. The electron leaves the slab. Our own classical correction turns the thin slab, with a hole in every cell, into a thick solid with one hole. It treats the hole as a charge in a layered dielectric (after Komsa and Pasquarello, Phys. Rev. Lett. 110, 095505, 2013), whose permittivity is the slab's own answer to a field in r²SCAN. With a hole the bands' fillings are held, with few or no empty bands, so VASP's warnings of too few bands and of their order are expected. The energy is minimised until a step gains under 3 meV, or for at most 16 steps (twice, if those still gain over 30), in PBEsol from the ground state's orbitals, and then in each other functional from the last one's. That aims at the state which grows out of the ground state, though where the hole pulls an empty level down, electrons can drift into it. HSE06 took one point of that mesh, plus r²SCAN's change from there to the whole mesh. Charges are Bader's, from critic2, and count the hole's own. They're only a rough guide to a shift, since a hole makes its atom's basin swell, and the border between two atoms of one element moves easily. So a species' gain of Bader electrons overstates what the hole draws from the slab, most of all where its atom is bonded to the surface. A bond here is a distance within about 0.4 Å of the sum of two covalent radii.", "scale": "The calculation gives only differences, so each functional is made to match one measured line of each element, which no shift depends on: O 1s at 539.9 eV in H2O gas (as given by Ozaki et al., 2016); C 1s at 290.84 eV in CH4 gas (as given by Wang and Chong, 2025).", "known_errors": "Our lab check was on bare and ended faces of Si, Ge, diamond and SiC, small organic molecules on Si and Ge, and bare III–V faces. r²SCAN missed 31 measured shifts between two lines of one element in one sample by 0.12 eV on average, or 25% of their mean size (HSE06 by 0.12 eV and PBEsol by 0.14 eV), and by 0.6 at most, and had the right sign in 24 of the 25 of 0.2 eV or more. It missed 6 distances between lines of unlike elements by 0.17 eV on average, or 0.06% (HSE06 by 0.16 eV and PBEsol by 0.24 eV), and by 0.3 at most. In a change of those from one species or surface to another it missed by 0.23 eV, or 25% of the changes' mean size. That met our own marks. On the molecules by which we chose the PAW files, r²SCAN's shifts differed on average from those of all-electron PySCF, whose whole core relaxes, by 0.03 eV for O (2%; 8 molecules; 0.05 eV in the final-state part alone) and 0.05 eV for C (1%; 10 molecules; 0.03 eV in the final-state part alone). In tests on a few insulators and semiconductors, a line moved by 0.03 eV on average and 0.16 at most with the holes twice as far apart, at the same coverage (21 holes, in PBEsol); by 0.03 eV on average and 0.10 at most with a thicker slab (9 holes, in PBEsol); by 0.01 eV on average and 0.08 at most with a finer k-mesh (15 holes, in PBEsol); by 0.03 eV on average and 0.13 at most with a cutoff of 600 eV and exact projectors (9 holes, in r²SCAN). No shift of a surface species from a free molecule was checked against measurements, and such a one also has the error of the face's vacuum level. The lines are for this coverage, and include the field of the species in the other cells. In three PBEsol tests outside metals, a quarter of the coverage moved a line by 0.14 to 0.37 eV, or 14 to 27% of the species' change to the vacuum level. A line also depends on its structure: bonds 0.02 Å shorter moved one molecule's Hf 4f by 0.22 eV.", "substrate": {"about": "Its own lines are of a hole on one atom near the clean slab's middle, which is only 3 Å under its outermost atoms, moved by their initial-state shifts to the mean of that element's atoms there.", "binding_energy_eV": {"C 1s": {"r²SCAN": 290.95, "HSE06": 291.0, "PBEsol": 291.06}}, "standard_deviation_of_those_atoms'_levels_in_r²SCAN_eV": {"C": 0.3}, "electronic_permittivity_in_the_slab's_middle_in_r²SCAN": 6.2, "change_of_the_vacuum_level_from_the_clean_face's_in_r²SCAN_eV": -0.58}, "lines": [{"line": "O 1s", "atom": "O1", "which_is": "O in CH3O, bonded to C, and to C of the surface", "atoms_like_it_with_itself": 1, "bond_lengths_ang": {"C": [1.42], "surface C": [1.39]}, "height_over_the_clean_face's_outermost_heavy_atom_ang": 1.4, "binding_energy_eV": {"r²SCAN": 538.11, "HSE06": 538.07, "PBEsol": 538.2}, "shifts": [{"from": "free MeOH's O bonded to H and C", "eV": {"r²SCAN": -0.99, "HSE06": -1.03, "PBEsol": -0.97}, "initial-state_part_in_r²SCAN_eV": 1.57, "final-state_part_in_r²SCAN_eV": -2.56}], "in_r²SCAN": {"bader_charge_without_and_with_the_hole_e": [-1.14, -0.66], "species'_gain_of_bader_electrons_with_the_hole": 0.31, "correction_for_the_hole's_images_already_included_eV": 2.75}}, {"line": "C 1s", "atom": "C2", "which_is": "C in CH3O, bonded to 3 H and O", "atoms_like_it_with_itself": 1, "bond_lengths_ang": {"H": [1.09, 1.09, 1.1], "O": [1.42]}, "height_over_the_clean_face's_outermost_heavy_atom_ang": 2.3, "binding_energy_eV": {"r²SCAN": 291.69, "HSE06": 291.7, "PBEsol": 291.63}, "shifts": [{"from": "the substrate's own line", "eV": {"r²SCAN": 0.74, "HSE06": 0.7, "PBEsol": 0.56}, "initial-state_part_in_r²SCAN_eV": -0.54, "final-state_part_in_r²SCAN_eV": 1.28}, {"from": "free MeOH's C bonded to 3 H and O", "eV": {"r²SCAN": -0.81, "HSE06": -0.83, "PBEsol": -0.85}, "initial-state_part_in_r²SCAN_eV": 1.03, "final-state_part_in_r²SCAN_eV": -1.84}], "in_r²SCAN": {"bader_charge_without_and_with_the_hole_e": [0.47, -0.57], "species'_gain_of_bader_electrons_with_the_hole": 0.21, "correction_for_the_hole's_images_already_included_eV": 2.96}}, {"line": "C 1s", "atom": "C3", "which_is": "surface C bonded to 3 C, and to O of the species", "atoms_like_it_with_itself": 1, "bond_lengths_ang": {"C": [1.53, 1.54, 1.63], "species O": [1.39]}, "height_over_the_clean_face's_outermost_heavy_atom_ang": 0.1, "binding_energy_eV": {"r²SCAN": 291.98, "HSE06": 292.08, "PBEsol": 292.05}, "shifts": [{"from": "the substrate's own line", "eV": {"r²SCAN": 1.02, "HSE06": 1.08, "PBEsol": 0.98}, "initial-state_part_in_r²SCAN_eV": 0.88, "final-state_part_in_r²SCAN_eV": 0.14}], "in_r²SCAN": {"bader_charge_without_and_with_the_hole_e": [0.6, -0.41], "correction_for_the_hole's_images_already_included_eV": 2.51}}, {"line": "C 1s", "atom": "C4", "which_is": "surface C bonded to H and 3 C", "atoms_like_it_with_itself": 1, "bond_lengths_ang": {"H": [1.09], "C": [1.53, 1.53, 1.63]}, "height_over_the_clean_face's_outermost_heavy_atom_ang": 0.1, "binding_energy_eV": {"r²SCAN": 290.47, "HSE06": 290.55, "PBEsol": 290.55}, "shifts": [{"from": "the substrate's own line", "eV": {"r²SCAN": -0.48, "HSE06": -0.45, "PBEsol": -0.52}, "initial-state_part_in_r²SCAN_eV": -0.65, "final-state_part_in_r²SCAN_eV": 0.17}], "in_r²SCAN": {"bader_charge_without_and_with_the_hole_e": [0.01, -0.95], "correction_for_the_hole's_images_already_included_eV": 2.49}}], "agreement_of_the_functionals": {"shifts_whose_sign_they_agree_on": 5, "shifts_whose_sign_they_disagree_on": 0, "their_mean_span": "0.09 eV, or 11% of the shifts' mean size"}, "clean_face's_top_atoms'_binding_energies_in_r²SCAN_eV": ["C bonded to 3 C, 0.0 Å deep: 289.79", "C bonded to 4 C, 0.7 Å deep: 290.90", "C bonded to 4 C, 1.7 Å deep: 290.50", "C bonded to 4 C, 1.5 Å deep: 291.21"], "structure": {"about": "In Å, with z along the outward normal. The atoms with lines are numbered, and the rest of the species and the slab's nearest atoms follow.", "cell_ang": [[10.062, 0.0, 0.0], [0.0, 10.062, 0.0], [0.0, 0.0, 21.0]], "atoms": ["O1 0.00 0.00 0.00", "C2 1.04 -0.10 0.96", "C3 0.16 -0.64 -1.23", "C4 0.17 -2.28 -1.25", "H 0.65 0.38 1.86", "H 1.29 -1.15 1.17", "H 1.95 0.42 0.64", "H 0.17 -2.71 -0.25", "C -1.07 -2.62 -2.07", "C -1.07 -0.30 -2.07", "C 1.41 -2.62 -2.07", "C 1.42 -0.29 -2.05", "C -1.06 -1.44 -3.10", "C 1.40 -1.44 -3.09", "C 2.68 -0.78 -1.39", "C -2.33 -0.78 -1.39", "C 2.68 -2.16 -1.39", "C -2.33 -2.15 -1.40", "C -1.08 1.04 -2.86", "C -1.08 -3.99 -2.86", "C 1.43 1.05 -2.86", "C 1.43 -3.99 -2.86", "C 0.17 -1.44 -3.96", "C 0.17 -3.99 -3.80", "C 0.17 1.05 -3.80", "C 0.17 2.88 -1.39", "C 2.69 2.88 -1.38", "C -1.08 2.41 -2.07", "C -1.08 -5.32 -2.05", "C 1.43 -5.32 -2.05", "C 1.43 2.41 -2.07"]}, "run_times": ["the ground state of a slab in VASP, in PBEsol and then r²SCAN, with its answer to a field (150 atoms): 369 s on 16 vCPUs (Intel Xeon).", "the ground state of a slab in VASP, in PBEsol and then r²SCAN and then HSE06 (150 atoms): 844 s on 16 vCPUs (AMD EPYC).", "a core hole of a slab in VASP, in PBEsol and then r²SCAN, 4 runs (150 atoms): 235 to 398 s each on 16 vCPUs (AMD EPYC, Intel Xeon).", "a core hole of a slab in VASP, in PBEsol and then r²SCAN and then HSE06, 4 runs (150 atoms): 457 to 690 s each on 16 vCPUs (AMD EPYC, Intel Xeon)."]}